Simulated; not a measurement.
{"formula": "LuRh3B", "space_group": "Pm-3m", "property": "optical response and colour of a metal", "method": {"name": "r²SCAN", "program": "dft", "known_error": "In our tests on 21 metals, its reflectance near 633 nm missed the measured one by 4 percentage points in the median, but by 19 to 28 in copper, TiN and AuAl₂, and in an earlier test by 38 in VN."}, "notes": ["The spectrum is that of independent particles, without local fields or spin–orbit coupling. The free electrons' damping isn't calculated, but taken as 0.1 eV. The transitions between bands are smeared by 0.1 eV, and their lifetimes, which would smooth peaks and dips, are left out.", "A reflectance is a flat surface's at normal incidence, and the colour is that of its mirror reflection in daylight. They and ε are means over polarisations. The film is free-standing and has that mean ε, and the sunlight is AM1.5G. The sphere is far smaller than the wavelength, and a value for a range is a mean over photon energy.", "These are the figures of the magnetic order that is given, and can change much with that order. The plasma energy and colour can be far off if the moments are false.", "The lowest plasmon is taken as the first energy at which ε₁ rises through zero with an ε₂ under 2, or under 5 if that zero is sharp. The strongest peak of energy loss can lie far higher. Over 8 eV ε₁ often grazes zero, so the plasmon can be many eV wide, and another zero could have counted. Its energy hasn't been tested against measurement."], "caution": "The crystal's structure or ground state is in some doubt; see the notes after the results.", "values": {"unscreened_plasma_energy_of_free_electrons_eV": 3.6, "lowest_plasmon_eV": 13.67, "interband_onset_eV": null, "reflectance_percent": {"450 nm": 63, "550 nm": 53, "633 nm": 54, "650 nm": 53}, "permittivity_at_633_nm": {"ε1": 14, "ε2": 27}, "interband_ε2": {"0.5 eV": 18, "0.75 eV": 14, "1 eV": 16, "1.25 eV": 15, "1.5 eV": 16, "2 eV": 27, "3 eV": 14, "5 eV": 8.9}, "colour_CIELAB": {"L*": 79, "a*": 2, "b*": -7, "C*": 7}, "sunlight_absorbed_by_an_opaque_piece_percent": 48, "daylight_through_a_10_nm_film_percent": 16, "absorption_of_a_small_sphere_in_water_um2_per_um3": {"400 to 700 nm": 10, "700 to 1350 nm": 3.6}, "mean_interband_ε2_from_800_to_2500_nm": 15}, "structure": {"cell": {"a": 4.142}, "sites": [["Lu", "1a", 0, 0, 0], ["Rh", "3c", 0, 0.5, 0.5], ["B", "1b", 0.5, 0.5, 0.5]], "relaxed_in": "r²SCAN", "starting_structure": "a measured one from the Crystallography Open Database"}, "ground_state": {"method": "r²SCAN", "program": "dft", "energy_above_hull_meV_per_atom": 0, "magnetic_order": "ferromagnetic", "kind_of_order_is_decided_in_this_method": false}, "notes_on_the_results": {"notes": ["The mean ε₁ first rises through zero at 0.72 eV, but with an ε₂ of 17 that is too damped to count as a plasmon. The lowest zero that is sharp, or has little loss, is the plasmon at 13.67 eV.", "Up to 8 eV, the mean ε₂ of the transitions between bands has local peaks of 32 at 2.5 eV, 10 at 5.2 eV and 10 at 5.8 eV. It is already over 1 at 0.3 eV, the lowest energy that is looked at, so no onset is given. A clear window, in which it stays under 1 just above the plasmon, is looked for only where the plasmon lies under 5 eV.", "Between 0.5 and 5 eV, a small sphere of it in water absorbs with its most prominent peak at 3.90 eV, where its cross-section for each volume is 44 μm² per μm³ and ε is −0.11 + 8.1i. The sphere's plasmon needs ε₁ near −3.5 and a small ε₂.", "The remaining notes are on the crystal's structure and ground state.", "The magnetic order is undecided, since the lowest states are too close to rank with confidence. DFT often gives a metal weak moments that the real one lacks, so this one's may not be real."]}, "run_times": {"this_property": ["r²SCAN single point with independent-particle optics (5 atoms, 1,372 k-points, 43 empty bands, spin-polarised): 3.2 min on 4 vCPUs (AMD EPYC)."]}}